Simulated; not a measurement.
{"formula": "SrSiAs2", "space_group": "I-42d", "property": "piezoelectric response", "method": {"name": "r²SCAN+rVV10, from the Berry phases and stresses of strained cells, the Born charges and the vibrations at Γ, at 0 K, with the response to a field in r²SCAN", "program": "dft", "known_error": "In our tests of r²SCAN on three crystals like wurtzite, d₃₃ was 2 to 20% from the measured one, and a soft crystal's coefficients, or those whose electrons' and atoms' parts largely cancel, can be much further off."}, "notes": ["The coefficients are the independent ones of one domain, in Voigt's notation, with x along a and y in the plane of a and b. e is for a held strain, and d for a free crystal. Both change sign in the inverted crystal."], "caution": "The crystal's structure or ground state is in some doubt; see the notes after the results.", "values": {"largest_longitudinal_e_C_per_m2": 0.92, "largest_longitudinal_d_pC_per_N": 26.5, "largest_shear_d_pC_per_N": 109, "size_of_hydrostatic_d_pC_per_N": 0.0, "largest_longitudinal_g_mV_m_per_N": 135, "largest_thickness_coupling_k2_percent": 7.1, "largest_shear_thickness_coupling_k2_percent": 26.6, "largest_clamped_film_e31f_C_per_m2": 2.11, "largest_harvesting_figure_GPa": 24.4, "e_C_per_m2": {"e14": 0.33, "e36": 1.71}, "d_pC_per_N": {"d14": 14.6, "d36": 109}, "elastic_constants_GPa": {"C11": 124, "C12": 48.2, "C13": 33.4, "C33": 51.1, "C44": 22.9, "C66": 15.7}}, "structure": {"cell": {"a": 7.091, "c": 7.968}, "sites": [["Sr", "4a", 0, 0, 0], ["Si", "4b", 0, 0, 0.5], ["As", "8d", 0.3356, 0.25, 0.125]], "relaxed_in": "r²SCAN+rVV10", "starting_structure": "a calculated one from the Alexandria database"}, "ground_state": {"method": "r²SCAN+rVV10", "program": "dft", "energy_above_hull_meV_per_atom": 26, "magnetic_order": "none"}, "notes_on_the_results": {"notes": ["The longitudinal e is largest in size along (x, y, z) = (0.58, 0.58, 0.58), at +0.92 C/m². Of that, −0.32 comes from the electrons with the atoms held, and +1.24 from the atoms' shifts.", "A plate's most nearly longitudinal thickness vibration has a coupling k² of up to 7.1%, with the plate's normal along (x, y, z) = (0.53, 0.53, 0.66). Along it, the static permittivity with the cell held is 17.0, and the stiffness against stretching is 81 GPa. A shear thickness vibration's k² is up to 26.6%, with the normal along (x, y, z) = (0.76, 0.00, 0.65). Its motion is along (x, y, z) = (0.00, 1.00, 0.00), with an e of 1.01 C/m² in size and a stiffness at zero field of 18.8 GPa. The static permittivity along that normal is 16.9.", "In a film that its substrate holds in the plane, the transverse coefficient e₃₁,f, which is the charge on its faces for a stretch in the plane, is up to 2.11 C/m² in size, with the film's normal along (x, y, z) = (0.41, 0.41, 0.82). With that normal, e₃₁,f is −2.11 C/m² for a stretch along (x, y, z) = (0.71, −0.71, 0.00), against +0.28 for one across that. Of the −2.11, +0.36 comes from the electrons with the atoms held, and −2.47 from the atoms' shifts, to which the vibration at 68 cm⁻¹ (66% Sr and 28% As, by kinetic energy) gives −1.74. The harvesting figure e₃₁,f²/ε is up to 24.4 GPa, with the normal along (x, y, z) = (0.43, 0.43, 0.79), where e₃₁,f is 2.10 C/m² in size and the film's relative permittivity is 20.5.", "In size, the largest longitudinal d is 26.5 pC/N, along (x, y, z) = (0.58, 0.58, 0.58). The largest voltage coefficient g of a plate with electrodes on its faces, which is d over the free crystal's permittivity, both along its normal, is 135 mV m/N, along (x, y, z) = (0.63, 0.63, 0.45). The largest shear coefficient of any cut is 109 pC/N in size, with the field along c, and the shear in the plane normal to the field. The crystal isn't polar, so an equal pressure on all sides gives no polarisation.", "The remaining notes are on the crystal's structure and ground state.", "At its size, the gap in r²SCAN+rVV10 is typically 20 to 40% too narrow, by our tests, and can be under half the real one."]}, "run_times": {"this_property": ["r²SCAN+rVV10 finite-difference Γ-point phonons with their ground state (8 atoms, 5×5×5 k-mesh): 36 s on 16 vCPUs (AMD EPYC).", "r²SCAN DFPT permittivity and Born charges with their ground state (8 atoms, 5×5×5 k-mesh, further k-points of its own for the field's response): 21 s on 16 vCPUs (AMD EPYC).", "r²SCAN+rVV10 single point with Berry-phase polarisation, 5 runs (8 atoms, 5×5×5 k-mesh): 13 to 19 s each on 4 vCPUs, summing to 79 s.", "Together these used 20 vCPU-minutes."]}}